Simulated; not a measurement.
{"formula": "Li2CaNb2O7", "space_group": "Imm2", "property": "effective masses", "method": {"name": "r²SCAN without spin–orbit coupling or phonons, as the bare bands' conductivity masses, averaged over each edge's carriers at 300 K", "program": "The DFT code and BoltzTraP2 26.3.1", "known_error": "In our tests against HSE06 with spin–orbit coupling, r²SCAN's mean masses were 8% off for the electrons of 12 semiconductors and 13% off for the holes of nine, which were mostly too light."}, "notes": ["A carrier's mass is the harmonic mean over directions.", "The distance to the next band is the least at one k-point, among the states within 0.1 eV of the edge.", "Values are capped at 50 mₑ. A heavier mass is only rough, and the interpolation's noise can make it far too light.", "Coordinates of k are in the reciprocal axes of the conventional cell.", "The remaining notes are on the crystal's structure and ground state.", "The gap in r²SCAN is typically 20 to 30% too narrow, by our tests."], "structure": {"cell": {"a": 3.916, "b": 17.83, "c": 4.018}, "sites": [["Li", "4d", 0, 0.2533, 0], ["Ca", "2a", 0, 0, 0.415], ["Nb", "4d", 0, 0.3855, 0.4672], ["O", "2b", 0, 0.5, 0.5395], ["O", "4d", 0, 0.1021, 0.0133], ["O", "4d", 0, 0.281, 0.5058], ["O", "4d", 0, 0.3956, 0.004]], "relaxed_in": "r²SCAN", "starting_structure": "a calculated one from the Alexandria database"}, "values": {"electron_mass_mₑ": 0.88, "electron_masses_by_direction_mₑ": {"along c": 0.48, "along a": 0.77, "along b": "over 50"}, "electron_density_of_states_mass_mₑ": 2.1, "effective_density_of_conduction_states_at_300_K_per_cm3": 7.5e+19, "conduction_bottom_at": "zone-boundary point k = (0, 1, 0)", "distance_to_the_next_conduction_band_eV": 0.0, "hole_mass_mₑ": 2.6, "hole_masses_by_direction_mₑ": {"along a": 1.1, "along c": 4.7, "along b": 17}, "hole_density_of_states_mass_mₑ": 4.0, "effective_density_of_valence_states_at_300_K_per_cm3": 2e+20, "valence_top_at": "zone-boundary point k = (0.5, 0, 0.5)", "distance_to_the_next_valence_band_eV": 0.03}, "ground_state": {"method": "r²SCAN", "program": "dft", "energy_above_hull_meV_per_atom": 39, "magnetic_order": "none"}, "notes_on_the_results": {"notes": ["Electrons, whose edge lies at the zone-boundary point k = (0, 1, 0): 0.48 mₑ along c, 0.77 along a and 55 along b, with a harmonic mean of 0.88. Their density-of-states mass, with all bands and valleys, is 2.08 mₑ. At the edge's own wavevector, the next band lies 0.05 eV higher. Among the states within 0.1 eV of the edge, that vertical distance falls to zero."]}, "run_times": {"this_property": ["r²SCAN single point with band energies (12 atoms, 64 k-points, bands at 82 k-points): 17 s on 4 vCPUs (Intel Xeon).", "r²SCAN single point with band energies, 4 runs (12 atoms, 64 k-points): from 14 s (bands at 284 k-points) to 25 s (bands at 320 k-points) on 16 vCPUs (Intel Xeon), summing to 79 s.", "BoltzTraP2, band interpolation and Boltzmann transport (12 atoms, 6 bands, 578 irreducible k-points): 7 s on 4 vCPUs (Intel Xeon).", "Together these used 23 vCPU-minutes."]}}